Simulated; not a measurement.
{"formula": "SrYMg30O32", "space_group": "P4/mmm", "property": "relaxed structure and formation energy", "method": {"name": "r²SCAN", "program": "dft", "known_error": "On oxides and halides in our tests, it missed measured formation enthalpies by 0.07 eV per atom and volumes by 1% on average. Its competing phases and elements may have used any of our builds. Put on one zero, their energies agreed within 0.13 meV per atom in nine of ten, but about one magnetic run in fifty ended in another state."}, "notes": ["A learned potential took the relaxation's first steps, and DFT finished it. No distortion of lower symmetry was looked for, except any that an order of spins or orbitals brings, so the crystal may be unstable against one.", "The hull is built from a list of measured and predicted phases of these elements, in the same method. Most of those were relaxed by a learned potential and then loosely by DFT, which in a few left the potential's cell as it was.", "In our tests the cohesive energies of 22 transition metals missed by 0.4 eV per atom on average, and a compound carries its elements' errors in proportion.", "The states at the Fermi level are averaged over about 0.1 eV.", "A label such as Mg1 counts that element's sites, in the structure's order.", "The formation energy is relative to fcc Sr (ferromagnetic in r²SCAN, unlike the real metal; the moments lower that metal by about 8 meV per Sr atom), hcp Y (ferromagnetic in r²SCAN, unlike the real metal; the moments lower that metal by about 40 meV per Y atom), hcp Mg and O₂ molecules.", "The relaxed crystal is itself among the listed phases, one from the Materials Project."], "caution": "Some of these results are doubtful; see the notes after them.", "values": {"formation_energy_eV_per_atom": -2.888, "energy_above_hull_meV_per_atom": 98, "cohesive_energy_eV_per_atom": 5.2, "band_gap_eV": 0.0, "states_at_fermi_level_per_eV_per_atom": 0.03, "unenhanced_sommerfeld_coefficient_mJ_per_K2_per_mol_of_atoms": 0.06, "density_g_per_cm3": 3.71, "volume_Å3_per_atom": 9.91, "magnetic_order": "none", "dimensions_of_bonding": 3, "is_polar": false, "nearest_neighbours_Å": {"Mg–O": 1.97, "Y–O": 2.2, "Sr–O": 2.32}, "neighbours": {"Sr": "6 O at 2.32 Å [SrO₆ octahedron]", "Y": "6 O (4 at 2.20 and 2 at 2.23 Å) [YO₆ octahedron]", "Mg1, Mg2 and Mg3": "6 O at 1.97 to 2.18 Å [MgO₆ octahedron, uneven bonds]", "Mg4": "6 O (2 at 1.98, 2 at 2.09 and 2 at 2.20 Å) [MgO₆ octahedron, uneven bonds]", "Mg5, Mg6, Mg7 and Mg8": "6 O at 2.09 to 2.21 Å [MgO₆ octahedron, angles 84 to 100°]", "O1 and O4": "5 Mg at 1.97 to 2.21 Å and 1 Sr at 2.32 Å", "O2 and O6": "5 Mg at 2.07 to 2.21 Å and 1 Y at 2.20 to 2.23 Å", "O3, O5 and O7": "6 Mg at 2.09 to 2.20 Å", "O8": "6 Mg at 2.15 Å"}, "shortest_distances_of_other_pairs_Å": {"Mg–Mg": 2.96, "Sr–Mg": 3.02, "Y–Mg": 3.06}, "lowest_mixture_of_other_formulas": [{"formula": "MgO", "space_group": "Fm-3m", "share_of_atoms": 0.927, "formation_energy_eV_per_atom": -2.973, "structure_is_from": "the Materials Project"}, {"formula": "SrY2O4", "space_group": "Pnma", "share_of_atoms": 0.055, "formation_energy_eV_per_atom": -3.626, "structure_is_from": "the Materials Project"}, {"formula": "SrO", "space_group": "Fm-3m", "share_of_atoms": 0.01, "formation_energy_eV_per_atom": -2.976, "structure_is_from": "the Materials Project"}, {"formula": "SrMg2", "space_group": "P6_3/mmc", "share_of_atoms": 0.008, "formation_energy_eV_per_atom": -0.111, "structure_is_from": "the Materials Project"}], "energy_above_that_mixture_meV_per_atom": 98}, "structure": {"cell": {"a": 8.591, "c": 8.593}, "sites": [["Sr", "1a", 0, 0, 0], ["Y", "1c", 0.5, 0.5, 0], ["Mg", "1b", 0, 0, 0.5], ["Mg", "1d", 0.5, 0.5, 0.5], ["Mg", "2e", 0, 0.5, 0.5], ["Mg", "2f", 0, 0.5, 0], ["Mg", "4j", 0.2484, 0.2484, 0], ["Mg", "4k", 0.2495, 0.2495, 0.5], ["Mg", "8s", 0.2541, 0, 0.2567], ["Mg", "8t", 0.2439, 0.5, 0.2574], ["O", "2g", 0, 0, 0.2705], ["O", "2h", 0.5, 0.5, 0.2591], ["O", "4i", 0, 0.5, 0.2556], ["O", "4l", 0.2695, 0, 0], ["O", "4m", 0.2537, 0, 0.5], ["O", "4n", 0.2436, 0.5, 0], ["O", "4o", 0.2498, 0.5, 0.5], ["O", "8r", 0.2502, 0.2502, 0.2499]], "relaxed_in": "r²SCAN", "before_relaxation": {"source": "a calculated one from the Materials Project", "space_group": "P4/mmm", "cell": {"a": 8.69, "c": 8.686}, "sites": [["Sr", "1a", 0, 0, 0], ["Y", "1c", 0.5, 0.5, 0], ["Mg", "1b", 0, 0, 0.5], ["Mg", "1d", 0.5, 0.5, 0.5], ["Mg", "2e", 0, 0.5, 0.5], ["Mg", "2f", 0, 0.5, 0], ["Mg", "4j", 0.2485, 0.2485, 0], ["Mg", "4k", 0.2494, 0.2494, 0.5], ["Mg", "8s", 0.2541, 0, 0.256], ["Mg", "8t", 0.2439, 0.5, 0.2568], ["O", "2g", 0, 0, 0.2701], ["O", "2h", 0.5, 0.5, 0.2589], ["O", "4i", 0, 0.5, 0.2549], ["O", "4l", 0.2692, 0, 0], ["O", "4m", 0.2538, 0, 0.5], ["O", "4n", 0.2439, 0.5, 0], ["O", "4o", 0.2497, 0.5, 0.5], ["O", "8r", 0.2503, 0.2503, 0.2493]]}}, "notes_on_the_results": {"notes": ["Through its 6 O, Sr shares edges with 12 Mg, and corners with 6 Mg. Through its 6 O, Y shares edges with 12 Mg, and corners with 6 Mg. Through its 6 O, each Mg shares edges with 0 to 1 Sr, 0 to 1 Y and 10 to 12 Mg, and corners with 0 to 2 Sr, 0 to 2 Y and 2 to 6 Mg (Mg–O–Mg 170 to 180°).", "Learned potentials relaxed some other structures of this formula and put them higher, and DFT didn't calculate them, so one may still be lower.", "No lower state came from starting with parallel spins.", "Its Fermi level lies about 1.1 eV above a gap of about 5.1 eV, with 1 electron between them for every 64 atoms."]}, "run_times": {"relaxation_and_ground_state": ["The learned potential PET-MAD, first guess at the structure, which DFT may not use (64 atoms): 15 s on 4 vCPUs (AMD EPYC).", "r²SCAN single point, 6 runs (64 atoms): from 15 s (36 k-points, light settings) to 2.1 min (250 k-points, spin-polarised) on 16 vCPUs (Intel Xeon), summing to 4.9 min.", "r²SCAN relaxation (64 atoms, 54 k-points, 5 steps): 36 s on 16 vCPUs (Intel Xeon).", "r²SCAN single point with band energies (64 atoms, 5×5×5 k-mesh, bands at 58 k-points): 83 s on 16 vCPUs (Intel Xeon).", "Together these used 1.9 vCPU-hours."]}}